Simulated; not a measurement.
{"formula": "Hf3Rh2Sn3", "space_group": "P-62m", "property": "Bader charges", "method": {"name": "r²SCAN, with Bader's analysis of the density", "program": "our DFT code", "known_error": "In our tests on over 100 crystals, our DFT code's and VASP's mean charges of an element differed by 0.01 e in the median, and by about 0.3 e at most, in perchlorates, where our DFT code's match a calculation with all the electrons."}, "notes": ["A Bader charge is not an oxidation state: in a salt it's usually smaller, and in an alloy it also counts how the atoms share the space.", "Our own script averages the atoms' charges, and gives any maximum of the density on a bond between two like atoms of a non-metal or metalloid to those atoms.", "Electrons between the atoms, as in an electride, count as an atom's unless the density has a maximum there.", "The values leave out spin–orbit coupling."], "structure": {"cell": {"a": 7.462, "c": 3.277}, "sites": [["Hf", "3f", 0.3957, 0, 0], ["Rh", "2d", "1/3", "2/3", 0.5], ["Sn", "3g", 0.7475, 0, 0.5]], "relaxed_in": "r²SCAN", "starting_structure": "a calculated one from the Alexandria database"}, "values": {"mean_charges_e": {"Hf": 1.55, "Rh": -1.54, "Sn": -0.53}, "mean_basin_volumes_Å3": {"Hf": 14.4, "Rh": 21.2, "Sn": 24.2}}, "ground_state": {"method": "r²SCAN", "program": "our DFT code", "energy_above_hull_meV_per_atom": 63, "magnetic_order": "none"}, "run_times": {"this_property": ["Our DFT code, r²SCAN single point with Bader charges (8 atoms, 735 k-points): 38 s on 4 vCPUs (AMD EPYC)."]}}